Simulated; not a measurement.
{"formula": "Mg3Ga2Se6", "space_group": "R3", "property": "orbital make-up of the electronic states", "method": {"name": "r²SCAN+rVV10, with Löwdin's projections of the states", "program": "our DFT code", "known_error": "In our tests on 61 crystals, our DFT code and VASP agreed within 0.05 eV on a centre and 1 point on a share nine times in ten, but another choice of orbitals often changes a share by 10 to 60% of itself, and typically moves a centre by 0.1 eV, or by 0.3 for an early metal's d and 0.7 for a metal's p."}, "notes": ["Our DFT code projects the states on free atoms' orbitals, made orthogonal by Löwdin's method, and our own script averages over energy, so counts and shares are approximate.", "A shell's centre is the mean energy of the middle 80% of its filled states, over all its element's atoms, and its marks are the means around their 10% and 90% points. Its count includes its share of the bonds, so a formally empty shell has one too.", "Energies are from the valence-band top, and states are counted down to −17 eV. A shell may have gaps between its marks, so its centre is a mean and needn't be a level. Weight in a distant band can pull a mark far out, and the centre too.", "The shares of the highest filled and the lowest empty state are means over any states that are degenerate with them. Those within 0.3 eV can differ, since a flatter band nearby can outweigh that state.", "The rest of the states lies in shells that aren't named, such as most elements' outer s, or in no orbital, as between the atoms. Most metals' empty p shells aren't projected on, so their neighbours' counts and shares take in part of that weight.", "These states are calculated without spin–orbit coupling, which would split Se 4p.", "The remaining notes are on the crystal's structure and ground state.", "The gap in r²SCAN+rVV10 is typically 20 to 30% too narrow, by our tests."], "structure": {"cell": {"a": 7.1, "c": 19.692}, "sites": [["Mg", "9b", 0.0051, 0.3132, 0], ["Ga", "3a", 0, 0, 0.1685], ["Ga", "3a", 0, 0, 0.5043], ["Se", "3a", 0, 0, 0.2913], ["Se", "3a", 0, 0, 0.628], ["Se", "3a", 0, 0, 0.9449], ["Se", "9b", 0.0167, 0.3346, 0.1316]], "relaxed_in": "r²SCAN+rVV10", "starting_structure": "a calculated one, made by putting other elements into a structure from the Materials Project or the Crystallography Open Database and relaxing it with the learned potential PET-OMat"}, "values": {"filled_shells": {"Ga 4s": {"electrons_per_atom": 1.0, "centre_eV": -7.13, "lower_mark_eV": -13.1, "upper_mark_eV": -4.8}, "Ga 4p": {"electrons_per_atom": 1.7, "centre_eV": null, "lower_mark_eV": null, "upper_mark_eV": -1.8}, "Se 4p": {"electrons_per_atom": 4.9, "centre_eV": -2.06, "lower_mark_eV": -4.3, "upper_mark_eV": -0.6}}, "shares_within_0.3_eV_of_the_valence_band_top_percent": {"Se 4p": 94, "Ga 4p": 1, "the rest": 5}, "shares_within_0.3_eV_of_the_conduction_band_bottom_percent": {"Ga 4s": 38, "Se 4p": 37, "Ga 4p": 3, "the rest": 22}, "shares_of_the_highest_filled_state_percent": {"Se 4p": 95, "Ga 4p": 1, "the rest": 4}, "shares_of_the_lowest_empty_state_percent": {"Ga 4s": 38, "Se 4p": 33, "Ga 4p": 2, "the rest": 26}}, "ground_state": {"method": "r²SCAN+rVV10", "program": "our DFT code", "energy_above_hull_meV_per_atom": 55, "magnetic_order": "none"}, "notes_on_the_results": {"notes": ["Part of Ga 4p lies far down, among the s bands, which pull its lower mark down to −12.5 eV, and can pull its centre too, which comes out at −5.55 eV, so neither is given as a value."]}, "run_times": {"this_property": ["Our DFT code, r²SCAN+rVV10 single point with density of states (11 atoms, 5×5×5 k-mesh, 10×10×10 k-mesh for the density of states): 55 s on 16 vCPUs (AMD EPYC)."]}}